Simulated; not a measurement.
{"material": "amorphous SiO₂/largely crystalline HfO₂ with an oxide layer of Sr", "family": "dipole layers between amorphous silica and largely crystalline hafnia", "design": {"dopant": "Sr", "codopant": null, "share": 50}, "added_cations_1e14_per_cm2": {"Sr": 7.26}, "method": "Learned potentials made this structure. NEP89 quenched the two films, and PET-MAD relaxed them, and then, with every mass set to 25 u, melted the middle of the stack at 5000 K, held it at 3200 K for 4.5 ps, cooled it to 1400 K in 9 ps and then to 100 K, and relaxed it. r²SCAN at 500 eV (PAW, Γ point, dipole correction) then relaxed it for up to 12 steps, towards 0.12 eV/Å. Atoms tagged 0 stayed where the potentials put them, and those tagged 2 moved as one body. The undoped stacks' and crystalline oxides' values were calculated beforehand in the DFT code, with the same PAW files. A threshold shift is the vacuum step of a blank, which is the same stack with a layer of HfO₂, less this stack's.", "check_against_measurements": "This method missed its check: for six elements, differences between mean shifts were 0.32 V off, where 0.25 was allowed and predicting no change gives 0.44. That supports a large change's direction, and not its size. The other quantities are unchecked. Measured with Sr alone, in other stacks: the most negative of five caps of unknown dose (Kirsch et al., Applied Physics Letters, 2008), whose shifts were 0.25 to 0.6 V in size (Sivasubramani et al., VLSI Symposium 2007).", "limits": "There is no silicon channel, gate metal or fixed charge, and the layer was put at the interface by hand. The potentials have no explicit long-range electrostatics. PET-MAD's energies favour large dipoles more than r²SCAN's do, so it probably exaggerates differences between layers. The slab's free faces can set its gap. The melt's height is fixed by an assumed volume for each oxide, which the added thickness mostly repeats.", "note": "This is one small glass. Its step scatters from glass to glass by 0.6 to 1.2 V, depending on the layer, so only the mean of many is a prediction. A state's shares are as the DFT code divides it among the atoms, and another division would give other shares.", "zero_of_the_shifts": "The blank only adds HfO₂ to HfO₂, which should shift nothing, yet its vacuum step lies 0.26 ± 0.05 V from that of the stack with no layer, for an unknown cause. So the zero of these shifts is unsure by about that much, and those from the blank were mostly more negative than the measured ones.", "threshold_shift_of_all_cells_V": {"mean": -1.185, "standard_error": 0.085, "cells": 127, "mean_from_the_stack_with_no_layer": -0.909}, "r2SCAN": {"vacuum_step_hafnia_less_silica_eV": 0.033, "slab_gap_eV": 4.027, "highest_filled_state_shares": {"Si": 0.02, "O": 0.94, "Hf": 0.0, "Sr": 0.04}, "lowest_empty_state_shares": {"Si": 0.25, "O": 0.7, "Hf": 0.0, "Sr": 0.05}, "threshold_shift_V": -1.559, "largest_force_left_eV_per_angstrom": 0.119, "dopants": {"Sr": {"effective_coordination_number": 5.06, "oxygen_bond_angstrom": 2.528, "share_of_its_oxygens_on_Si": 0.35, "share_of_its_oxygens_on_Hf": 0.68}}, "Si_O_Si_bridges": 43, "oxygens_on_one_Si": 10, "O_O_bonds": 0}, "structure_from_the_learned_potentials": {"cell_angstrom": [10.5, 10.5, 29.0], "elements": "Si Si O O Si O Si O Si Si O O O O O O Si O O Si O O Si O O O O O Si O O O O Si O O Si Si O O Si O Si Si O O Si Si O O O O O O Si O O O O O O O Si O O Si O Si Si O O Si O O O Hf Hf O Hf Hf O Hf Hf O O O O O O Hf O O O O O O O O O Hf Hf O O O Hf Hf O O O Hf O O O O Hf O Hf O O Hf Hf O Hf Hf Hf Hf O O O O O Hf O Hf O O O O O Hf O O O Hf Sr Sr Sr O Sr O O O O Sr O Sr O O Sr Sr", "tags": "1010111100011110001000011011000000011001111000111010100111000110000100011122122211121221221112212221211211121222212111221211212111222211212111221111111111111111", "positions_angstrom": [[1.29, 2.231, 12.154], [3.743, 7.962, 6.075], [9.828, 8.87, 13.182], [6.683, 7.696, 7.97], [1.203, 5.26, 12.81], [1.238, 7.847, 9.431], [5.686, 8.873, 11.598], [2.665, 5.574, 9.06], [7.82, 4.75, 7.128], [2.595, 2.684, 7.404], [5.491, 1.182, 6.241], [4.614, 9.871, 12.367], [6.134, 5.373, 12.644], [4.89, 1.859, 13.175], [5.91, 9.589, 10.136], [7.615, 5.301, 8.646], [2.109, 6.927, 8.384], [10.08, 1.79, 8.241], [6.55, 6.59, 10.419], [6.416, 6.373, 8.854], [4.412, 10.348, 8.203], [3.906, 3.559, 7.724], [4.159, 0.345, 6.667], [7.224, 8.754, 12.176], [4.741, 7.487, 11.687], [9.396, 4.462, 6.965], [3.658, 3.553, 14.646], [4.54, 1.263, 10.558], [6.806, 7.455, 6.358], [1.114, 6.364, 7.252], [6.284, 1.548, 8.738], [2.072, 2.208, 8.841], [2.573, 7.153, 5.223], [4.028, 4.717, 8.845], [5.128, 5.672, 8.192], [0.458, 1.94, 10.775], [10.406, 8.84, 9.277], [6.64, 1.864, 7.172], [7.368, 5.939, 6.103], [5.352, 9.059, 15.979], [8.998, 1.861, 13.13], [2.313, 6.28, 13.444], [8.778, 9.394, 12.094], [9.496, 8.738, 6.43], [3.752, 9.564, 5.775], [1.523, 3.654, 6.731], [4.141, 0.914, 12.087], [0.726, 1.405, 9.297], [4.583, 4.792, 10.454], [0.493, 5.216, 5.035], [0.573, 6.02, 11.508], [6.892, 3.44, 6.895], [0.196, 1.815, 13.29], [9.544, 8.254, 7.991], [1.056, 6.641, 5.66], [9.469, 8.883, 10.61], [0.709, 10.269, 9.221], [2.524, 1.134, 12.173], [3.296, 7.754, 7.639], [2.926, 1.389, 6.514], [8.011, 1.134, 6.775], [8.613, 0.506, 12.232], [4.059, 2.007, 14.617], [10.473, 7.84, 5.478], [5.292, 7.533, 5.742], [9.605, 1.288, 6.747], [10.063, 10.273, 6.365], [5.321, 0.423, 9.416], [0.107, 3.94, 6.027], [7.954, 8.522, 5.888], [10.096, 2.412, 5.638], [5.371, 5.936, 11.403], [0.587, 2.164, 20.26], [8.308, 9.595, 19.062], [1.847, 3.932, 22.148], [8.566, 0.431, 23.53], [3.912, 4.0, 16.645], [4.565, 7.437, 21.954], [3.32, 0.434, 23.539], [5.981, 2.183, 22.429], [5.647, 0.115, 18.068], [1.725, 9.243, 18.564], [1.617, 2.154, 18.338], [9.817, 3.936, 21.944], [0.503, 9.373, 20.252], [9.816, 0.434, 21.948], [4.616, 2.187, 23.906], [5.815, 9.161, 20.362], [4.566, 0.437, 21.952], [0.733, 5.684, 22.43], [0.375, 3.937, 18.178], [5.347, 5.309, 15.951], [8.643, 2.122, 19.274], [9.814, 7.435, 21.945], [1.846, 7.435, 22.15], [3.243, 0.636, 14.808], [9.864, 2.186, 23.904], [7.424, 9.184, 23.953], [7.423, 5.679, 23.959], [4.117, 10.434, 16.545], [5.98, 9.184, 22.432], [3.095, 0.708, 18.514], [5.387, 2.154, 20.265], [2.173, 2.184, 23.965], [6.997, 8.975, 17.408], [9.608, 0.392, 19.756], [3.04, 3.586, 18.764], [2.174, 9.184, 23.964], [8.046, 7.265, 17.181], [3.318, 7.434, 23.541], [7.095, 0.433, 22.138], [4.566, 3.941, 21.954], [1.846, 0.434, 22.151], [2.574, 9.162, 16.704], [0.733, 2.183, 22.433], [3.383, 8.958, 19.634], [6.987, 5.536, 17.373], [5.828, 5.681, 20.375], [9.865, 9.18, 23.904], [8.569, 7.43, 23.53], [9.589, 3.86, 19.785], [7.422, 2.181, 23.953], [4.673, 0.256, 19.808], [4.753, 7.407, 19.826], [0.732, 9.183, 22.433], [1.714, 5.576, 18.65], [7.096, 3.934, 22.139], [0.992, 7.404, 18.29], [0.405, 0.401, 18.067], [2.059, 2.604, 16.514], [7.092, 7.431, 22.146], [3.318, 3.933, 23.54], [9.864, 5.681, 23.901], [8.569, 3.931, 23.529], [8.25, 5.083, 19.026], [5.653, 7.275, 18.11], [4.615, 5.684, 23.916], [2.623, 5.491, 16.81], [2.172, 5.684, 23.96], [4.687, 4.07, 19.85], [0.44, 5.488, 20.281], [7.952, 4.241, 16.254], [4.617, 9.186, 23.91], [5.978, 5.681, 22.437], [3.792, 7.117, 15.37], [6.57, 3.742, 14.238], [10.342, 3.745, 15.651], [1.794, 3.741, 12.324], [9.252, 7.357, 19.538], [8.357, 3.153, 12.466], [3.363, 5.903, 19.71], [8.04, 10.19, 16.381], [8.647, 1.788, 14.708], [7.284, 1.925, 17.191], [5.054, 1.952, 15.958], [1.53, 8.082, 12.072], [5.583, 3.983, 18.078], [10.417, 4.986, 13.75], [8.757, 5.396, 11.85], [10.042, 10.214, 15.325]]}, "structure_after_r2SCAN": {"cell_angstrom": [10.5, 10.5, 29.0], "elements": "Si Si O O Si O Si O Si Si O O O O O O Si O O Si O O Si O O O O O Si O O O O Si O O Si Si O O Si O Si Si O O Si Si O O O O O O Si O O O O O O O Si O O Si O Si Si O O Si O O O Hf Hf O Hf Hf O Hf Hf O O O O O O Hf O O O O O O O O O Hf Hf O O O Hf Hf O O O Hf O O O O Hf O Hf O O Hf Hf O Hf Hf Hf Hf O O O O O Hf O Hf O O O O O Hf O O O Hf Sr Sr Sr O Sr O O O O Sr O Sr O O Sr Sr", "tags": "1010111100011110001000011011000000011001111000111010100111000110000100011122122211121221221112212221211211121222212111221211212111222211212111221111111111111111", "positions_angstrom": [[1.07, 2.054, 12.166], [3.743, 7.962, 6.075], [9.478, 8.439, 13.198], [6.683, 7.696, 7.97], [0.955, 4.949, 12.996], [1.221, 7.791, 9.464], [5.498, 8.656, 11.451], [2.678, 5.587, 9.067], [7.82, 4.75, 7.128], [2.595, 2.684, 7.404], [5.491, 1.182, 6.241], [4.268, 9.557, 12.068], [5.963, 5.119, 12.646], [4.437, 1.201, 13.404], [5.869, 9.51, 10.08], [7.615, 5.301, 8.646], [2.109, 6.927, 8.384], [10.08, 1.79, 8.241], [6.524, 6.437, 10.443], [6.416, 6.373, 8.854], [4.412, 10.348, 8.203], [3.906, 3.559, 7.724], [4.159, 0.345, 6.667], [6.989, 8.521, 12.117], [4.587, 7.248, 11.512], [9.396, 4.462, 6.965], [2.554, 2.323, 14.75], [4.548, 1.198, 10.624], [6.806, 7.455, 6.358], [1.114, 6.364, 7.252], [6.284, 1.548, 8.738], [2.072, 2.208, 8.841], [2.573, 7.153, 5.223], [4.028, 4.717, 8.845], [5.128, 5.672, 8.192], [0.302, 1.94, 10.726], [10.39, 8.782, 9.317], [6.64, 1.864, 7.172], [7.368, 5.939, 6.103], [4.309, 7.988, 16.122], [8.783, 1.319, 13.281], [2.081, 5.924, 13.636], [8.576, 9.076, 12.048], [9.496, 8.738, 6.43], [3.752, 9.564, 5.775], [1.523, 3.654, 6.731], [3.878, 0.626, 11.987], [0.713, 1.379, 9.297], [4.567, 4.61, 10.408], [0.493, 5.216, 5.035], [0.264, 5.792, 11.784], [6.892, 3.44, 6.895], [-0.049, 1.587, 13.23], [9.544, 8.254, 7.991], [1.056, 6.641, 5.66], [9.403, 8.719, 10.602], [0.663, 10.235, 9.251], [2.281, 0.919, 12.006], [3.296, 7.754, 7.639], [2.926, 1.389, 6.514], [8.011, 1.134, 6.775], [8.451, 0.191, 12.125], [3.316, 0.919, 14.644], [10.473, 7.84, 5.478], [5.292, 7.533, 5.742], [9.605, 1.288, 6.747], [10.063, 10.273, 6.365], [5.326, 0.402, 9.428], [0.107, 3.94, 6.027], [7.954, 8.522, 5.888], [10.096, 2.412, 5.638], [5.312, 5.754, 11.368], [-0.467, 0.856, 20.382], [7.282, 8.347, 19.144], [0.775, 2.604, 22.262], [7.495, -0.897, 23.644], [2.965, 2.702, 16.761], [3.494, 6.108, 22.069], [2.248, -0.895, 23.654], [4.909, 0.854, 22.544], [4.637, -1.027, 18.156], [0.738, 7.986, 18.705], [0.615, 0.855, 18.487], [8.746, 2.607, 22.058], [-0.544, 8.057, 20.338], [8.745, -0.894, 22.062], [3.544, 0.858, 24.02], [4.818, 7.843, 20.457], [3.494, -0.892, 22.066], [-0.338, 4.355, 22.544], [-0.611, 2.6, 18.267], [4.33, 4.073, 16.064], [7.607, 0.845, 19.38], [8.743, 6.106, 22.059], [0.774, 6.107, 22.264], [2.644, -0.543, 14.613], [8.792, 0.857, 24.018], [6.352, 7.856, 24.068], [6.352, 4.351, 24.073], [3.088, 9.396, 16.62], [4.909, 7.855, 22.546], [2.06, -0.583, 18.776], [4.388, 0.85, 20.397], [1.102, 0.855, 24.079], [6.011, 7.862, 17.462], [8.578, -0.876, 19.882], [2.034, 2.298, 18.913], [1.103, 7.856, 24.078], [6.997, 6.095, 17.288], [2.247, 6.105, 23.656], [6.024, -0.895, 22.252], [3.494, 2.612, 22.068], [0.774, -0.895, 22.266], [1.496, 8.161, 16.774], [-0.339, 0.854, 22.548], [2.4, 7.622, 19.704], [5.992, 4.334, 17.496], [4.834, 4.374, 20.471], [8.793, 7.851, 24.018], [7.498, 6.101, 23.645], [8.575, 2.559, 19.889], [6.351, 0.852, 24.067], [3.697, -1.042, 19.922], [3.779, 6.103, 19.925], [-0.34, 7.854, 22.547], [0.73, 4.255, 18.801], [6.024, 2.605, 22.254], [0.101, 6.115, 18.369], [-0.619, -0.863, 18.21], [1.279, 1.087, 16.678], [6.021, 6.103, 22.26], [2.247, 2.605, 23.655], [8.793, 4.352, 24.015], [7.497, 2.602, 23.643], [7.275, 3.812, 19.095], [4.566, 6.026, 18.137], [3.544, 4.356, 24.03], [1.513, 4.076, 16.901], [1.101, 4.356, 24.075], [3.703, 2.754, 19.966], [-0.591, 4.182, 20.372], [6.979, 3.173, 16.27], [3.546, 7.857, 24.024], [4.907, 4.352, 22.551], [2.83, 6.03, 15.922], [5.785, 3.245, 14.16], [9.903, 2.868, 15.662], [1.625, 3.536, 12.373], [8.27, 6.098, 19.625], [7.982, 2.683, 13.01], [2.383, 4.603, 19.806], [7.073, 9.07, 16.433], [8.611, 0.792, 14.796], [6.387, 0.84, 17.224], [4.111, 0.858, 16.1], [1.368, 7.84, 12.388], [4.606, 2.723, 18.187], [10.25, 4.535, 13.998], [8.532, 4.972, 12.287], [9.292, 9.156, 15.607]]}, "run_times": ["melt and quench of 2 cells with the learned potential PET-MAD, 64 runs (160 atoms): 2,060 to 5,392 s each on 4 vCPUs (AMD EPYC, Intel Xeon).", "r²SCAN relaxation, 127 runs (160 atoms): 83 to 706 s each on 16 vCPUs (AMD EPYC, Intel Xeon).", "HSE06 single point, 4 runs (160 atoms): 406 to 810 s each on 16 vCPUs (AMD EPYC, Intel Xeon)."]}